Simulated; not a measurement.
{"formula": "CdS", "space_group": "P6_3mc", "property": "point defect", "of": {"defect": "Co on Cd's site", "site": ["Cd", "2b", "1/3", "2/3", 0.1665]}, "method": {"name": "r²SCAN+rVV10 supercell at one k-point, searched from several starting structures in PBEsol, corrected for its size, and set against HSE06's band edges", "program": "VASP 6.6.1, with our DFT code for the band edges and the permittivity, and pydefect 0.10.1 for the correction", "known_error": "Twenty-nine levels of Ti to Cu, nearly all in tetrahedral semiconductors, were 0.2 eV from measured ones on average, but both in gaps of over 3.5 eV were 0.8 too high; formation energies were 0.5 eV off for Schottky and Frenkel pairs, nearly all in halides, and a like calculation of neutral oxygen vacancies was 0.8 eV off."}, "notes": ["Charges from +3 to −1 were calculated, in a supercell of 84 atoms whose images lie 11.0 Å apart. There, at one mean-value k-point, away from Γ, VASP relaxed 27 defect structures with PBEsol, and then, with r²SCAN+rVV10, the best at each charge that the defect held. A relaxation stops, often at its first step in the second functional, once it is predicted to gain under 4 meV more in the first or 8 meV in the second, and that gain is counted. One that runs out of steps may have up to 50 meV left. The size correction (after Kumagai and Oba) uses a static permittivity of 8.8 to 8.9 by axis. Of three sites it is on the one that is lowest at a charge of +1, by 0.01 and 0.02 eV in PBEsol. Its other charges were started only there, and on another site its levels may differ.", "The remaining notes are on the crystal's structure and ground state.", "A crystal with this formula and space group has been made, but this one began from another, predicted structure, and needn't have the same arrangement of atoms.", "The gap in r²SCAN+rVV10 is typically 20 to 30% too narrow, by our tests."], "caution": "Some of these results are doubtful; see the notes after them.", "structure": {"cell": {"a": 4.139, "c": 20.245}, "sites": [["Cd", "2a", 0, 0, 0], ["Cd", "2b", "1/3", "2/3", 0.1665], ["Cd", "2b", "1/3", "2/3", 0.8332], ["S", "2a", 0, 0, 0.1252], ["S", "2b", "1/3", "2/3", 0.2917], ["S", "2b", "1/3", "2/3", 0.9584]], "relaxed_in": "r²SCAN+rVV10", "starting_structure": "a calculated one from the Alexandria database"}, "values": {"host_band_gap_eV": 2.17, "stable_charges": [1, 0], "further_charges_may_be_stable": true, "transition_levels": [{"charges": "+1/0", "above_valence_band_eV": 0.23, "below_conduction_band_eV": 1.94}], "formation_energy_with_fermi_level_at_valence_band_top_eV": {"+3": 0.83, "+1": -0.05, "0": 0.18, "-1": 2.77}, "formation_energy_with_fermi_level_in_mid_gap_eV": 0.18, "growth_for_these_energies": {"favours_the_defect": "most", "chemical_potentials_from_elements_at_0_K_eV": {"Co": 0.0, "Cd": -0.58}, "in_equilibrium_with": ["solid CoS from our own calculations"]}, "unpaired_electrons": {"+1": 4, "0": 3}, "capture_of_a_carrier": {"charge_before": 1, "captures": "electron", "zero_phonon_line_eV": 1.94, "relaxation_energy_eV": 0.19, "mean_phonon_energy_meV": 36, "huang_rhys_factor": 5.4, "classical_barrier_to_nonradiative_capture_eV": 3.94, "emission_peak_if_radiative_eV": 1.75, "emission_width_at_300_K_eV": 0.25}}, "ground_state": {"method": "r²SCAN+rVV10", "program": "our DFT code", "energy_above_hull_meV_per_atom": 0, "magnetic_order": "none"}, "notes_on_the_results": {"notes": ["Aligned by the mean electrostatic potential, HSE06's valence-band top lies 0.37 eV below r²SCAN+rVV10's, and its conduction-band bottom 0.26 eV above r²SCAN+rVV10's, whose gap is 1.53 eV with the supercell's settings. Unless it is said below, a deep level stays put while those edges move, so its depth changes by that edge's shift.", "No negative state was found to be stable in the gap (though the crossing (0/−1) lies only 0.42 eV inside the conduction band).", "At a charge of +1, with four unpaired electrons and 75% of the atoms' spin on one Co, it has 4 S at 2.27 Å, where Cd had 4 S at 2.53 Å. At a charge of 0, with three unpaired electrons and 90% of the atoms' spin on one Co, it has 4 S at 2.31 Å, where Cd had 4 S at 2.53 Å.", "At a charge of +1 the defect can capture an electron from the conduction-band bottom, which frees 1.94 eV. The atoms then move, by 1.5 amu^½ Å in mass-weighted distance, and give 0.19 eV to phonons, so the emission peaks at 1.75 eV. Of that relaxation, 0.07 eV is the correction for the cell's size, mostly for the ions' polarisation beyond it. The motion and its forces are only those within the cell. By the forces that set off that motion, the phonons' mean energy is 36 meV, and so the Huang–Rhys factor is 5.4. That makes the band 0.20 eV wide at half its height in the cold, and 0.25 eV at 300 K. The two states' parabolas cross 3.9 eV up, which is the classical barrier to capture without light. Any error in HSE06's gap passes into these energies. Stiff modes rule the phonons' mean energy, so the Huang–Rhys factor is a lower bound. This isn't the light of a transition within Co's own d or f shells, which wasn't calculated. In our tests in GaN, this method's emission peaks were 0.15 to 0.9 eV too low.", "Where Co has a partly filled d or f shell, its levels are less sure, since r²SCAN misplaces such a shell. At a charge of +3 a state with four unpaired electrons lay lowest in PBEsol, but had some of its charge in a band. So the one that was kept, with no unpaired electrons, may be an excited state, and that charge more stable than it seems.", "With the Fermi level less than 0.05 eV above the valence-band top its energy is below zero, so it would form until it had pushed the Fermi level back.", "At a charge of +3, where it isn't stable, the last carriers may be the band's own, which only so small a cell holds near the defect. The level (+1/0) lies inside r²SCAN's own valence band, and would leave the gap if it moved with that edge to HSE06's. Only the nearest neighbours are listed, so longer bonds may be left out."]}, "run_times": {"this_property": ["Our DFT code, r²SCAN single point, 2 runs (12 atoms): 14 s (72 k-points) and 17 s (162 k-points) on 4 vCPUs (Intel Xeon).", "Our DFT code, r²SCAN single point with band energies, 2 runs (12 atoms, 72 k-points): 14 s (bands at 3 k-points) and 25 s (bands at 32 k-points) on 4 vCPUs (Intel Xeon).", "Our DFT code, HSE06 single point (12 atoms, 72 k-points): 48 s on 16 vCPUs (AMD EPYC).", "Our DFT code, r²SCAN single point with band energies (12 atoms, 98 k-points, bands at 4 k-points): 17 s on 4 vCPUs (AMD EPYC).", "Our DFT code, r²SCAN DFPT Γ-point phonons, permittivity and Born charges with their ground state (12 atoms, 98 k-points, 200-point k-mesh for the density and further k-points of its own for the field's response): 59 s on 16 vCPUs (AMD EPYC).", "pydefect, finite-size charge corrections, 29 runs: 2 to 4 s each on 4 vCPUs, summing to 67 s.", "Its runs, timed or not, include those on the perfect crystal, and any on an element, but not those behind its hull of competing phases."]}}